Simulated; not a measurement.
{"formula": "C12H12CoN10O10S2", "space_group": "P-1", "property": "relaxed structure and formation energy", "method": {"name": "r²SCAN+rVV10", "program": "dft", "known_error": "On molecular and organic crystals with hydrogen in our tests, none with a Hubbard U, it put 14 formation energies 0.1 eV per atom below their measured enthalpies, and made volumes 5% too small, on average. Its competing phases and elements may have used any of our builds. Put on one zero, their energies agreed within 0.13 meV per atom in nine of ten, but about one magnetic run in fifty ended in another state."}, "notes": ["The hull is built from a list of measured and predicted phases of these elements, in the same method. Most of those were relaxed by a learned potential and then loosely by DFT, which in a few left the potential's cell as it was.", "In our tests the cohesive energies of 22 transition metals missed by 0.4 eV per atom on average, and a compound carries its elements' errors in proportion.", "The formation energy leaves out zero-point energy, which matters with so much hydrogen.", "An organic compound can lie far above the hull and still keep, since its bonds change only over high barriers.", "The groups are judged by their atoms' distances, and leave out bonds to metals.", "A label such as C1 counts that element's sites, in the structure's order.", "Our list of phases has no other structure of this formula, so none was compared.", "Without a U, the gap in r²SCAN+rVV10 of a compound with moments on an open d shell can be several times too narrow.", "r²SCAN+rVV10 can choose the wrong magnetic order, or give one to a crystal that really has none."], "caution": "Some of these results are doubtful; see the notes after them.", "values": {"formation_energy_eV_per_atom": -0.212, "energy_above_hull_meV_per_atom": 451, "cohesive_energy_eV_per_atom": 4.64, "band_gap_eV": 1.65, "gap_is_direct": false, "least_direct_gap_eV": 1.67, "density_g_per_cm3": 1.94, "volume_Å3_per_atom": 10.54, "magnetic_order": "ferromagnetic", "kind_of_order_is_decided_in_this_method": false, "net_moment_μB_per_formula_unit": 3.0, "covalent_groups_of_non_metals_per_formula_unit": {"C6H6N4O2S": 2, "NO3": 2}, "dimensions_of_bonding": 1, "is_polar": false, "nearest_neighbours_Å": {"C–H": 1.08, "O–N": 1.24, "C–N": 1.31, "O–S": 1.42, "Co–O": 2.1}, "neighbours": {"Co": "2 O at 2.10 Å and 4 N (2 at 2.10 and 2 at 2.13 Å) [CoO₂N₄ octahedron, angles 86 to 94°]", "C1, C2, C3 and C6": "1 H at 1.08 Å, 1 C at 1.35 to 1.36 Å and 1 N at 1.38 to 1.39 Å (C–C–N 105 to 110°)", "C4 and C5": "1 H at 1.08 Å and 2 N at 1.31 to 1.37 Å (N–C–N 109 to 110°)", "O1": "1 N at 1.29 Å and 1 Co at 2.10 Å (N–O–Co 126°)", "O2 and O3": "1 N at 1.24 to 1.25 Å", "O4 and O5": "1 S at 1.42 Å", "N1 and N2": "2 C at 1.31 to 1.39 Å (107° apart) and 1 Co at 2.10 to 2.13 Å", "N3": "3 O (1 at 1.24, 1 at 1.25 and 1 at 1.29 Å)", "N4 and N5": "2 C at 1.37 to 1.39 Å (108° apart) and 1 S at 1.67 Å", "H1, H2, H3, H4, H5 and H6": "1 C at 1.08 Å", "S": "2 O at 1.42 Å (124° apart) and 2 N at 1.67 Å"}, "lowest_mixture_of_other_formulas": [{"formula": "C3H3O3N3", "space_group": "C2/c", "share_of_atoms": 0.596, "formation_energy_eV_per_atom": -0.711, "structure_is_from": "the Materials Project"}, {"formula": "NH4HCO3", "space_group": "Pccn", "share_of_atoms": 0.213, "formation_energy_eV_per_atom": -0.965, "structure_is_from": "the Materials Project"}, {"formula": "C", "share_of_atoms": 0.085}, {"formula": "CoS2", "space_group": "Pa-3", "share_of_atoms": 0.064, "formation_energy_eV_per_atom": -0.504, "structure_is_from": "the Materials Project"}, {"formula": "N2", "space_group": "P4_2/mnm", "share_of_atoms": 0.043, "formation_energy_eV_per_atom": -0.047, "structure_is_from": "the Materials Project"}], "energy_above_that_mixture_meV_per_atom": 451}, "measured": ["Measured at an unlisted temperature: a = 6.766 Å, b = 8.789 Å, c = 10.063 Å, α = 64.60°, β = 76.39° and γ = 82.58° (Liu et al., CrystEngComm, 2015; COD 7220597). The relaxed volume is 5.7% smaller. In the measured cell, the relaxed fractional coordinates put every atom but H within 0.17 Å of its measured place, and every H within 0.27 Å. A measured place of H is often rough, above all where it was found with X-rays, which hardly see H and put it too near the atom that it is bonded to.", "Measured: volume 11.17 Å³/atom (293 K, diffraction)."], "structure": {"cell": {"a": 6.45, "b": 8.771, "c": 9.958, "alpha": 64.41, "beta": 77.28, "gamma": 82.79}, "sites": [["Co", "1a", 0, 0, 0], ["C", "2i", 0.0353, 0.3641, 0.7299], ["C", "2i", 0.1626, 0.4987, 0.658], ["C", "2i", 0.1609, 0.9999, 0.6726], ["C", "2i", 0.2699, 0.3149, 0.8716], ["C", "2i", 0.2644, 0.783, 0.8589], ["C", "2i", 0.283, 0.9033, 0.6075], ["O", "2i", 0.2784, 0.9166, 0.0911], ["O", "2i", 0.3209, 0.0757, 0.2014], ["O", "2i", 0.3533, 0.8027, 0.317], ["O", "2i", 0.3892, 0.3489, 0.4329], ["O", "2i", 0.4003, 0.4737, 0.1529], ["N", "2i", 0.1044, 0.2508, 0.8614], ["N", "2i", 0.15, 0.9239, 0.828], ["N", "2i", 0.3183, 0.9334, 0.205], ["N", "2i", 0.3124, 0.4666, 0.749], ["N", "2i", 0.3505, 0.7649, 0.728], ["H", "2i", 0.1033, 0.6596, 0.3012], ["H", "2i", 0.0826, 0.1203, 0.6174], ["H", "2i", 0.1679, 0.6103, 0.553], ["H", "2i", 0.2934, 0.6933, 0.9687], ["H", "2i", 0.3296, 0.9154, 0.4924], ["H", "2i", 0.3615, 0.2589, 0.961], ["S", "2i", 0.5002, 0.599, 0.7186]], "relaxed_in": "r²SCAN+rVV10", "before_relaxation": {"source": "a measured one from the Crystallography Open Database", "space_group": "P-1", "cell": {"a": 6.766, "b": 8.789, "c": 10.063, "alpha": 64.6, "beta": 76.39, "gamma": 82.58}, "sites": [["Co", "1a", 0, 0, 0], ["C", "2i", 0.0392, 0.3681, 0.7322], ["C", "2i", 0.1603, 0.5006, 0.6616], ["C", "2i", 0.1714, 0.9926, 0.6772], ["C", "2i", 0.2673, 0.312, 0.8655], ["C", "2i", 0.2676, 0.7799, 0.8589], ["C", "2i", 0.2879, 0.898, 0.6129], ["O", "2i", 0.2668, 0.9232, 0.0928], ["O", "2i", 0.311, 0.0798, 0.2012], ["O", "2i", 0.3332, 0.8091, 0.3156], ["O", "2i", 0.4051, 0.3537, 0.4319], ["O", "2i", 0.4165, 0.4825, 0.1569], ["N", "2i", 0.1075, 0.2493, 0.8578], ["N", "2i", 0.1594, 0.9188, 0.8311], ["N", "2i", 0.3041, 0.9388, 0.2052], ["N", "2i", 0.3072, 0.4658, 0.7476], ["N", "2i", 0.3527, 0.7603, 0.7293], ["H", "2i", 0.0753, 0.6427, 0.2988], ["H", "2i", 0.1071, 0.0942, 0.6256], ["H", "2i", 0.1486, 0.5954, 0.5739], ["H", "2i", 0.2852, 0.7036, 0.9542], ["H", "2i", 0.3189, 0.92, 0.5114], ["H", "2i", 0.3431, 0.2597, 0.9403], ["S", "2i", 0.4895, 0.5939, 0.7178]]}}, "notes_on_the_results": {"notes": ["DFT reaches this structure both by itself and after a learned potential has taken the relaxation's first steps. No distortion of lower symmetry was looked for, except any that an order of spins or orbitals brings, so the crystal may be unstable against one.", "Another state ties with parallel spins, which are shown by convention.", "The lowest orders that were compared lie within 1 meV per magnetic atom of each other, so in this method the crystal would order only below about 10 K, if at all, unless other pairs of spins couple more strongly.", "Its volume ends 6% smaller than in the measured structure from which it began. The calculation leaves out thermal and zero-point expansion.", "The strongest bonds, judged by their lengths, form chains, and the shortest contact between those is O–H at 2.17 Å. Between atoms other than H it is O–O at 2.89 Å.", "The formation energy is relative to ferromagnetic fcc Co (lower in r²SCAN+rVV10 than its usual form), graphite, O₂ molecules, N₂ molecules, H₂ molecules and orthorhombic S₈.", "The relaxed crystal is itself among the listed phases, and the Materials Project or the COD lists a sample in its space group.", "The magnetic order is undecided, since the lowest states are too close to rank with confidence.", "With one of its ions in another spin state, the crystal lies lower than in the state to which the values belong.", "The band gap is indirect, from the zone-boundary point k = (0.5, 0.5, 0) to the zone-boundary point k = (0.5, 0, 0). Both edges of the gap belong to the minority spin. The least direct gap within one spin lies at the zone-boundary point k = (0.5, 0, 0). Here k is in the reciprocal axes of the conventional cell."]}, "run_times": {"relaxation_and_ground_state": ["The learned potential PET-OMat, first guess at the structure, which DFT may not use (47 atoms): 19 s on 4 vCPUs (Intel Xeon).", "r²SCAN+rVV10 single point, 15 runs: from 7 s (47 atoms, 24 k-points, light settings) to 30 s (47 atoms, 24 k-points, spin-polarised) on 16 vCPUs (AMD EPYC), summing to 5.0 min.", "r²SCAN+rVV10 relaxation, 5 runs (spin-polarised): from 19 s (47 atoms, 24 k-points, 2 steps) to 80 s (94 atoms, 40 k-points, 2 steps) on 16 vCPUs (AMD EPYC), summing to 4.5 min.", "r²SCAN+rVV10 single point with band energies, 2 runs (47 atoms, 80 k-points, spin-polarised): 63 s (bands at 53 k-points) and 73 s (bands at 87 k-points) on 16 vCPUs (AMD EPYC).", "r²SCAN+rVV10 single point, 2 runs (47 atoms, 80 k-points, spin-polarised): 55 to 65 s each on 16 vCPUs (AMD EPYC).", "r²SCAN+rVV10 relaxation, 2 runs (47 atoms, spin-polarised): 41 s (80 k-points, 2 steps) and 80 s (24 k-points, 14 steps) on 16 vCPUs (AMD EPYC).", "Together these used 4.2 vCPU-hours."]}}